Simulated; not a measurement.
{"formula": "Ca2Pt3Zn", "space_group": "R-3m", "property": "plasma frequency and Fermi velocity", "method": {"name": "r²SCAN", "program": "The DFT code and BoltzTraP2 26.3.1", "known_error": "In our tests on 28 metals, its plasma frequencies missed the measured ones by 13% in the median and were mostly too high, most of all in the magnets Fe and FeSn, at 1.7 and 2.6 times the measured."}, "notes": ["BoltzTraP2 interpolated the bands from 231 irreducible k-points. The sums over the Fermi surface are at 300 K, without spin–orbit coupling. The plasma frequency is Drude's, unscreened. All electrons are taken to have one mean free path λ, which isn't calculated. Correlations that make electrons heavier are left out."], "values": {"plasma_frequency_eV": 4.04, "rms_fermi_velocity_1e5_m_per_s": 6.38, "resistivity_times_mean_free_path_1e-16_ohm_m2": 20.1, "lowest_plasma_frequency_eV": 3.67, "highest_plasma_frequency_eV": 4.7, "resistivity_times_mean_free_path_along_best_axis_1e-16_ohm_m2": 16.3, "resistivity_times_mean_free_path_along_worst_axis_1e-16_ohm_m2": 22.9}, "structure": {"cell": {"a": 5.56, "c": 12.343}, "sites": [["Ca", "6c", 0, 0, 0.3746], ["Pt", "9d", 0.5, 0, 0.5], ["Zn", "3a", 0, 0, 0]], "relaxed_in": "r²SCAN", "starting_structure": "a calculated one from the Alexandria database"}, "ground_state": {"method": "r²SCAN", "program": "dft", "energy_above_hull_meV_per_atom": 0, "magnetic_order": "none"}, "notes_on_the_results": {"notes": ["The plasma frequency is 3.67 eV in the ab plane and 4.70 along c, with a root mean square of 4.04. On their own k-mesh, these sums have 0.28 states per eV and atom at the Fermi level.", "The resistivity times λ is 22.9 × 10⁻¹⁶ Ω m² in the ab plane and 16.3 along c, with a harmonic mean of 20.1."]}, "run_times": {"this_property": ["r²SCAN single point with band energies, 2 runs (6 atoms, 500 k-points): 14 s (bands at 85 k-points) and 20 s (bands at 231 k-points) on 4 vCPUs (AMD EPYC).", "r²SCAN single point with band energies (6 atoms, 500 k-points, bands at 320 k-points): 10 s on 16 vCPUs (AMD EPYC).", "BoltzTraP2, band interpolation and Boltzmann transport, 2 runs (6 atoms, 6 bands): 5 s (85 irreducible k-points) and 5 s (231 irreducible k-points) on 4 vCPUs (AMD EPYC).", "Together these used 5.6 vCPU-minutes."]}}